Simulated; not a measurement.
{"title": "F₂ breaking the Si–Si back bond of (*O)(*Si)(*SiH)SiH, on Si(100)-(2×1), with one H on each dimer atom", "sort": "cleavage of a back bond", "process": "chemical etching, by neutral molecules or atoms in a vacuum, with no ions, light or solvent", "equation": "(*O)(*Si)(*SiH)SiH + F₂(g) → (*O)(*SiH)SiHF + *SiF", "notation": "A star marks an atom that is bound to the rest of the solid, a dot a dangling bond, and (g) one molecule or atom in the gas.", "surface": "Si(100)-(2×1), with one H on each dimer atom. An O atom was put into one of the reacting atom's bonds to the solid.", "molecules": ["F₂, fluorine"], "series": [{"series": "A molecule breaks one of a surface atom's bonds (the proton's relay: none; the surface: Si(100)-(2×1), with one H on each dimer atom; the site: 1; the bond: to *Si (a back bond); the atom's end groups: H; the atom's bonds to the solid: 3; the O atoms in its back bonds: 1)", "what_changes": "the etchant", "here": "F₂"}, {"series": "A molecule breaks one of a surface atom's bonds (the etchant: F₂; the proton's relay: none; the surface: Si(100)-(2×1), with one H on each dimer atom; the site: 1; the atom's end groups: H; the atom's bonds to the solid: 3; the O atoms in its back bonds: 1; the kind of bond: one to the solid)", "what_changes": "the bond", "here": "to *Si (a back bond)"}, {"series": "A molecule breaks one of a surface atom's bonds (the etchant: F₂; the proton's relay: none; the surface: Si(100)-(2×1), with one H on each dimer atom; the site: 1; the bond: to *Si (a back bond); the atom's end groups: H; the atom's bonds to the solid: 3)", "what_changes": "the O atoms in its back bonds", "here": "1"}], "method": {"slab": "The slab was cut from the bulk crystal, with 7 atomic layers and an H-capped back. The lowest 2 layers and their H are held. For this record DFT relaxed all but the 32 held atoms of the slab's 81 (Si₅₆H₂₄O), in a periodic cell of 10.87 by 10.87 Å at 90° (1.18 nm²) that is 25 Å high. The cell's sides and the held atoms' places were set beforehand, with our DFT code, another plane-wave PAW code.", "dft": "Plane-wave PAW DFT in VASP 6.6.1, with a cutoff of 500 eV, a 2×2 mesh of k-points shifted from Γ by 0.5 and 0.5 of a step, Gaussian smearing of 0.01 eV and a dipole correction. Each gas is one molecule in a box, at the same cutoff. The PAW datasets are VASP's F_GW_new, H_GW, O_GW_new and Si, whose projectors are applied in real space on slabs. Structures were converged on r²SCAN+rVV10's own forces, to 0.03 eV/Å unless a doubt says otherwise, by our optimiser, in which a learned potential only chooses the next point. Each energy is then a single point from a fresh start, with its total moment held at a whole number. Where a closed shell on a slab had orbitals that polarise easily, or a narrow gap, a start with opposed moments was tried too, and a triplet if that won, if the gap was narrow or, in r²SCAN+rVV10, if one atom had filled and empty levels close together. A molecule with a small gap was tried at other total moments. Other methods began from r²SCAN+rVV10's moments, and on a slab kept an open shell's total. The lowest state is given, and that search can miss a lower one. The values in HSE06-D3(BJ), rev-vdW-DF2 and RPBE are such single points on r²SCAN+rVV10's structures, and not those methods' own minima or saddles. RPBE has no dispersion term, so can put a state that dispersion binds, as it does a large adsorbed molecule, far too high. Short launches in RPBE start each run, seed its spins, and print the charges of r²SCAN+rVV10's orbitals, which they then hold still. Their energies and forces, of which VASP can warn, aren't used. HSE06's exact exchange is on VASP's coarser grid (PRECFOCK = Fast), which by an estimate puts about 1% of such cases off by 0.02 to 0.05 eV, or over 10% of a small value.", "search": "Paths were searched with the potential PET-MAD (PET-MAD-S 1.6, learned from r²SCAN without spin), with D3(BJ) added. From 1 choice of reacting atoms it relaxed 80 poses with the bonds half made, tried to climb from 16 of them to saddles, and drove the bonds from 26 other starts, and found 0 paths. A path, or another reaction altogether, may exist. Beside those counts, a second search from 40 new starts, with another learned potential, offered DFT no further path. Paths that begin after some other reaction were refused. That was so for 4 of the first search's tries, so another reaction may come first. Products with no other broken bond were also sought from every side of the bond. A further try sought open lines along which to lead the etchant to the bond, but none looked promising in PET-MAD, so DFT followed none.", "zero_point_terms": "They are harmonic, from the vibrations of 12 atoms at and around the reacting bonds, with all the others held. DFT's are from central differences of 0.03 Å, which soften the turning of an X–H, so that a free H₂'s or HF's reads up to about 200i cm⁻¹. "}, "known_errors": ["Where 17 saddles from the same search were set against experiments, mostly for small molecules on silicon and metals, r²SCAN+rVV10's energy from the gas was off by 0.38 eV on average (70% of their mean size), and too low in 16. Against seven measured activation energies of eliminations from silanes, halodisilanes and germanes in the gas, r²SCAN+rVV10 with zero-point terms was off by 0.18 eV on average (8%), and missed our mark on the changes between like reactions (0.28 eV off, or about 100% of their mean size). On those molecules ωB97M-V (7%) and CCSD(T) (5%) met our marks. The highest step of one atom's removal didn't predict the measured activation energies of eight whole etches of Si and SiO₂, and missed our mark. Three of those, all by halogens or their atoms, had a stage for which no path to a stable product was found, and the other five were off by 0.8 eV on average (about 80%). These checks, and any counts of repeated searches, are from calculations in our DFT code, another code. The quickest 26 of 28 steps that were searched afresh in both codes had the same sort of outcome, though in one a search found only a part of the path. Their r²SCAN+rVV10 barriers and other energies differed by a mean 0.018 eV (under 2%), and by at most 0.05 eV but for two reaction energies (0.13 and 0.28 eV), whose searches probably found different products. The other 2 weren't compared.", "In a random 44 steps with a whole barrier, a harder search from another seed moved that by a mean 0.04 eV (3%), and lowered no highest saddle by over 0.05 eV, but in two it found only a barrier 0.3 or 0.5 eV (5 or 48%) higher. Of eight with a partial or stray path, it lowered one by 1.05 eV (75% of those barriers' mean). Of 11 with no barrier, it gave a saddle in one. ", "Energies are electronic ones, extrapolated to no smearing, with no zero-point, thermal or entropy terms and no spin–orbit coupling. They hold for this slab and coverage, and the slab's size wasn't varied for this case."], "doubts": ["In this step both of the molecule's halves form new bonds. A step in which one atom is taken and the rest escapes as a radical wasn't searched, and may be easier.", "This is the flat monohydride, whereas a wafer that was last cleaned in HF is rougher and richer in H."], "reacting_bonds": {"mechanism_searched": "The reacting Si atom gains F, and the Si atom from which it parts gains F.", "where_the_product's_search_began": "directly", "bonds_to_form": ["Si49–F82", "Si41–F83"], "bonds_to_break": ["F82–F83", "Si49–Si41"]}, "outcome": "No path for this step was found, so the barrier is unknown. The search ended thus: “The search with the potential found no path.” The product is the lowest that a separate search with the potential found, relaxed by DFT. But a freer search for the etchant's first reaction there, which has a record of its own, did find a path on which this bond parts.", "values": [{"quantity": "barrier", "definition": "No path was found.", "eV": null}, {"quantity": "reaction energy", "definition": "The energy of the surface after the step less that of the reactants apart. It's negative where the step releases energy.", "eV": {"r²SCAN+rVV10": -7.71, "HSE06-D3(BJ)": -7.42, "rev-vdW-DF2": -7.28, "RPBE": -6.74}, "agreement": "The slab's 3 methods with dispersion agree on the sign, and span 0.43 eV, or 6% of r²SCAN+rVV10's value. RPBE, without dispersion, has the same sign as r²SCAN+rVV10.", "zero_point_term_to_add_eV": {"r²SCAN+rVV10": 0.08}}], "states": {"about": "All of these are r²SCAN+rVV10's, unless a key names another method. An atom's number is its place in the cell, and a bonded neighbour is any atom within about 1.3 times the sum of the covalent radii, which at a saddle can be a mere contact. Energies count from the surface before the step, with any arriving gas far away. Stiff vibrations are the harmonic ones above 1300 cm⁻¹, of the atoms around the reacting bonds alone. A slab's gap and edges are those of the whole thin slab at its k-points, surface states and underside included, so they aren't the material's own. Those points omit Γ, so they can overstate even the slab's gap, and serve only to compare states. Where a molecule has no bound empty level, its LUMO is a state of its box. The dipole is the whole cell's, and is positive where its positive end is on top. Bader's charges are left out where their basins were doubtful, and on a slab with covalent bonds between like atoms, where their signs can mislead. Hirshfeld's are on another scale, and are usually several times smaller. ", "in_order": [{"state": "the surface before the step", "is": "a minimum", "lengths_Å": {"Si49–Si41": 2.34}, "stiff_vibrations_per_cm": [2150, 2156, 2174], "bonded_neighbours_Å": {"Si41": "Si50 2.33, Si37 2.33, Si49 2.34, Si34 2.39", "Si49": "H73 1.49, O81 1.64, Si41 2.34, Si52 2.41"}, "hirshfeld_charges_e": {"Si41": -0.01, "Si49": 0.24}, "gap_eV": {"r²SCAN+rVV10": 1.86, "HSE06-D3(BJ)": 2.29}, "band_edges_from_the_vacuum_eV": {"r²SCAN+rVV10": {"highest_filled": -5.34, "lowest_empty": -3.49}, "HSE06-D3(BJ)": {"highest_filled": -5.59, "lowest_empty": -3.31}}, "dipole_e_Å": 0.01}, {"state": "the arriving gas", "is": "a molecule of F₂", "lengths_Å": {"F82–F83": 1.4}, "bonded_neighbours_Å": {"F82": "F83 1.40", "F83": "F82 1.40"}, "hirshfeld_charges_e": {"F82": 0.0, "F83": 0.0}, "homo_lumo_gap_eV": {"r²SCAN+rVV10": 4.66, "HSE06-D3(BJ)": 7.13}}, {"state": "the surface after the step", "is": "a minimum", "energy_eV": -7.71, "lengths_Å": {"Si49–F82": 1.6, "Si41–F83": 1.62, "F82–F83": 2.69, "Si49–Si41": 3.93}, "stiff_vibrations_per_cm": [2151, 2173, 2199], "bonded_neighbours_Å": {"Si41": "F83 1.62, Si34 2.34, Si50 2.34, Si37 2.40", "Si49": "H73 1.48, F82 1.60, O81 1.63, Si52 2.34", "F82": "Si49 1.60", "F83": "Si41 1.62"}, "hirshfeld_charges_e": {"Si41": 0.17, "Si49": 0.39, "F82": -0.19, "F83": -0.18}, "gap_eV": {"r²SCAN+rVV10": 1.85, "HSE06-D3(BJ)": 2.29}, "band_edges_from_the_vacuum_eV": {"r²SCAN+rVV10": {"highest_filled": -5.47, "lowest_empty": -3.62}, "HSE06-D3(BJ)": {"highest_filled": -5.73, "lowest_empty": -3.44}}, "dipole_e_Å": -0.09}]}, "structures": {"about": "Positions in Å of the reacting groups and the atoms that hold them, with the vacuum along +z. The minima and saddles are r²SCAN+rVV10's. The slab is periodic in its plane, so two bonded atoms may be printed a cell apart.", "the surface before the step": "Si34 2.72 8.13 12.50; Si37 5.47 5.43 12.22; Si41 4.23 6.74 13.71; Si49 3.58 5.10 15.25; Si50 6.00 7.66 14.92; Si52 5.04 3.20 14.99; H73 3.69 5.60 16.65; O81 2.00 4.74 14.99", "the surface after the step": "Si34 2.73 8.27 12.35; Si37 5.30 5.42 12.38; Si41 4.14 7.03 13.74; Si49 3.57 3.95 16.10; Si50 6.02 7.71 14.95; Si52 5.30 2.78 15.05; H73 2.89 3.14 17.15; O81 2.48 4.38 14.97; F82 4.12 5.26 16.83; F83 3.03 6.75 14.88"}, "run_times": ["relaxations with the learned potential PET-MAD and D3(BJ) (81 atoms): 64 s on 8 vCPUs (AMD EPYC).", "r²SCAN+rVV10 relaxation in VASP, with the learned potential PET-MAD choosing the steps (81 atoms): 568 s on 16 vCPUs (AMD EPYC).", "r²SCAN+rVV10 single point in VASP, after a rough start in RPBE, 6 runs (81 to 83 atoms): 203 to 4,344 s each on 32 vCPUs (AMD EPYC, Intel Xeon).", "search for the step's paths with the learned potential PET-MAD and D3(BJ), 2 runs (83 atoms): 924 to 4,300 s each on 16 vCPUs (AMD EPYC).", "starts for a second search with the learned potential PET-MAD and D3(BJ), 2 runs (83 atoms): 314 to 337 s each on 8 vCPUs (AMD EPYC).", "searches for saddles and their ends with a learned potential, and not DFT, 2 runs (83 atoms): 113 to 327 s each on one shared H100.", "search for the lowest product with the learned potential PET-MAD and D3(BJ) (83 atoms): 329 s on 16 vCPUs (AMD EPYC).", "r²SCAN+rVV10 relaxation in VASP, with the learned potential PET-MAD choosing the steps, 3 runs (81 to 83 atoms): 296 to 337 s each on 32 vCPUs (AMD EPYC, Intel Xeon).", "r²SCAN+rVV10 relaxation of a molecule in VASP, with the learned potential PET-MAD choosing the steps (2 atoms): 123 s on 8 vCPUs (AMD EPYC).", "r²SCAN+rVV10 single point of a molecule in VASP, after a rough start in RPBE (2 atoms): 95 s on 8 vCPUs (AMD EPYC).", "rev-vdW-DF2 single point of a molecule in VASP, after a rough start in RPBE (2 atoms): 82 s on 8 vCPUs (AMD EPYC).", "RPBE single point of a molecule in VASP, after a rough start in RPBE (2 atoms): 48 s on 8 vCPUs (AMD EPYC).", "HSE06-D3(BJ) single point of a molecule in VASP, after a rough start in RPBE (2 atoms): 30 s on 8 vCPUs (AMD EPYC).", "rev-vdW-DF2 single point in VASP, after a rough start in RPBE, 3 runs (81 to 83 atoms): 196 to 252 s each on 16 vCPUs (AMD EPYC, Intel Xeon).", "RPBE single point in VASP, after a rough start in RPBE, 3 runs (81 to 83 atoms): 139 to 314 s each on 16 vCPUs (AMD EPYC, Intel Xeon).", "HSE06-D3(BJ) single point in VASP, after a rough start in RPBE, 3 runs (81 to 83 atoms): 634 to 719 s each on 32 vCPUs (AMD EPYC, Intel Xeon).", "r²SCAN+rVV10 force constants by finite differences in VASP, 3 runs (81 to 83 atoms): 3,113 to 6,588 s each on 32 vCPUs (AMD EPYC).", "r²SCAN+rVV10 force constants by finite differences in VASP (2 atoms): 323 s on 8 vCPUs (AMD EPYC).", "r²SCAN+rVV10 search for saddles and their ends in VASP, with the learned potential PET-MAD choosing the steps (83 atoms): 5,928 s on 32 vCPUs (AMD EPYC).", "search for open lines to the bond with the learned potential PET-MAD and D3(BJ) (83 atoms): 605 s on 16 vCPUs (AMD EPYC).", "search for an intact product with the learned potential PET-MAD and D3(BJ) (83 atoms): 385 s on 16 vCPUs (AMD EPYC)."]}